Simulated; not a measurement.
{"formula": "Ag2NiVS4", "space_group": "P-42m", "property": "lattice thermal conductivity", "of": {"temperature_K": 300}, "method": {"name": "harmonic phonons by finite displacements in r²SCAN", "program": "Our DFT code for the forces and phonopy 4.13 for the interpolation, with our own scripts for the force constants and sums", "known_error": "In our tests of r²SCAN, 11 of 136 crystals with a measured structure had an imaginary mode, and in 7 crystals whose lowest mode was at 20i to 73i cm⁻¹, VASP's lay within 9 cm⁻¹ of it."}, "notes": ["The modes are counted in a larger cell than the crystal's primitive one, and each wave holds several of the crystal's own. So Γ, the zone's boundary and a wave that doubles the cell are here the larger cell's, and no frequency counts as the crystal's value at one of those.", "Wavevectors q are in the reciprocal axes of the conventional cell.", "The remaining notes are on the crystal's structure and ground state.", "r²SCAN's large moments can open a gap in a chalcogenide or pnictide of Fe, Co or Ni that is really a metal, as FeSe is, though a real gap may also be over twice as wide.", "r²SCAN can choose the wrong magnetic order, or give one to a crystal that really has none."], "caution": "Some of these results are doubtful; see the notes after them.", "structure": {"cell": {"a": 5.912, "c": 5.423}, "sites": [["Ag", "2e", 0.5, 0, 0], ["Ni", "1b", 0.5, 0.5, 0.5], ["V", "1d", 0.5, 0.5, 0], ["S", "4n", 0.2902, 0.2902, 0.2521]], "relaxed_in": "r²SCAN", "starting_structure": "a calculated one from the Open Quantum Materials Database"}, "values": {"conductivity_W_per_m_K": null}, "ground_state": {"method": "r²SCAN", "program": "our DFT code", "energy_above_hull_meV_per_atom": 26, "magnetic_order": "antiferromagnetic"}, "notes_on_the_results": {"notes": ["No conductivity was calculated, since the Boltzmann equation needs every phonon to be real.", "With so small a gap the electrons are smeared by 0.15 eV, as a metal's are, which can put some of them across it.", "There are imaginary modes at 3 of the 4 wavevectors that were calculated. The lowest calculated mode is 45i cm⁻¹ at q = (0, 0, 1/2). It has 72% of its kinetic energy on Ag and 28% on S. Ag moves furthest. So the crystal would distort at 0 K, unless zero-point motion prevents it. Heat can make such a structure stable, which harmonic phonons can't show.", "The remaining notes are on the crystal's structure and ground state.", "In its magnetic order, a distortion shifts atoms by up to 0.05 Å, which is averaged out in the structure that is given."]}, "run_times": {"this_property": ["Our DFT code, r²SCAN single point, 69 runs (spin-polarised): from 49 s (32 atoms, 64 k-points) to 5.0 min (64 atoms, 32 k-points) on 16 vCPUs (AMD EPYC), summing to 3.4 h.", "phonopy, phonon spectrum and thermal properties from given force constants (16 atoms): 2 s on 4 vCPUs (Intel Xeon).", "phonopy, phonon density of states from given force constants (16 atoms): 1 s on 4 vCPUs (Intel Xeon).", "Together these used 55 vCPU-hours."]}}